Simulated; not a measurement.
{"formula": "LiYPd2Ge2", "space_group": "P-3m1", "property": "band gap", "method": {"name": "HSE06, without phonons or spin–orbit coupling", "program": "dft", "known_error": "In our tests HSE06 closed several narrow gaps, of up to 0.3 eV, and an optical one of 0.75 eV. A zero can also be false where the real crystal has a lower symmetry."}, "structure": {"cell": {"a": 4.244, "c": 6.661}, "sites": [["Li", "1a", 0, 0, 0], ["Y", "1b", 0, 0, 0.5], ["Pd", "2d", "1/3", "2/3", 0.1538], ["Ge", "2d", "1/3", "2/3", 0.7703]], "relaxed_in": "r²SCAN", "starting_structure": "a calculated one from the Alexandria database"}, "values": {"band_gap_eV": 0.0}, "ground_state": {"method": "r²SCAN", "program": "dft", "energy_above_hull_meV_per_atom": 12, "band_gap_eV": 0.0, "magnetic_order": "none"}, "run_times": {"this_property": ["HSE06 single point with band energies (6 atoms, 196 k-points, bands at 6 k-points): 26 s on 16 vCPUs (Intel Xeon)."]}}